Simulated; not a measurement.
{"formula": "MnSiO3", "space_group": "P2_1/c", "property": "band gap and magnetic moments under pressure", "method": {"name": "r²SCAN+U (U = 1.7 eV on Mn), from cells of slightly less and more volume with the shape and atoms relaxed, at 0 K", "program": "dft", "known_error": "In our tests of r²SCAN on nine mostly stiff crystals without moments, the gap's dE/d ln V was on average 1.0 eV from the measured one and its dE/dP 7 meV per GPa, though a soft crystal's error per GPa can be many times that, and those tests say nothing of a magnet's slopes."}, "notes": ["The remaining notes are on the crystal's structure and ground state.", "The measured crystal that matches it was made under high pressure, and may be only metastable at normal pressure.", "In our tests on oxides of divalent Mn or Ni, the gap in r²SCAN with a U was mostly too narrow, by up to 1.8 eV.", "r²SCAN+U can choose the wrong magnetic order, or give one to a crystal that really has none."], "values": {"gap_slope_with_pressure_meV_per_GPa": null, "gap_slope_with_log_volume_eV": null, "least_direct_gap_slope_with_log_volume_eV": null, "log_moment_slope_with_log_volume": null, "hydrostatic_bulk_modulus_GPa": null}, "structure": {"cell": {"a": 9.616, "b": 9.234, "c": 5.318, "beta": 102.89}, "sites": [["Mn", "4e", 0.2481, 0.0122, 0.4797], ["Mn", "4e", 0.249, 0.649, 0.4836], ["Si", "4e", 0.0505, 0.1653, 0.8004], ["Si", "4e", 0.4552, 0.1628, 0.2414], ["O", "4e", 0.1013, 0.213, 0.1081], ["O", "4e", 0.1225, 0.6593, 0.77], ["O", "4e", 0.1297, 0.0182, 0.7548], ["O", "4e", 0.3722, 0.6615, 0.1945], ["O", "4e", 0.3801, 0.0071, 0.2187], ["O", "4e", 0.3968, 0.2404, 0.4792]], "relaxed_in": "r²SCAN+U (U = 1.7 eV on Mn)", "starting_structure": "a measured one from the Crystallography Open Database"}, "ground_state": {"method": "r²SCAN+U", "program": "dft", "energy_above_hull_meV_per_atom": 0, "band_gap_eV": 3.26, "magnetic_order": "antiferromagnetic"}, "notes_on_the_results": {"notes": ["Under pressure the structure rearranges, with atoms moving by up to 0.14 Å, so the numbers that follow may be far off, and don't count as results. With 2% less and more volume (steps of 0.02 in ln V), and the shape and atoms relaxed, in the same magnetic order, the pressure changes by +1.59 and −1.26 GPa, which is a bulk modulus of 71.1 GPa. Each 1% of volume changes a by 0.01%, b by 0.39% and c by 0.47%, and the angles too. The r²SCAN+U gap changes by −11 meV when squeezed and by +3 meV when stretched. Those make no single slope, as the top of the valence bands moves to another k-point when stretched. The squeezed side alone gives a dE/d ln V of 0.55 eV and the stretched side 0.13, and neither counts as a result. The least direct gap changes by 0 meV when squeezed and by −3 meV when stretched, so its dE/d ln V is −0.05 eV and its dE/dP is 0.7 meV per GPa. The integral of the spin density's size, which is 0.97 μB per atom, changes by −0.12% when squeezed and by +0.11% when stretched, so d ln m/d ln V is 0.06."]}, "run_times": {"this_property": ["r²SCAN+U relaxation in a fixed cell, 9 runs (40 atoms, 84 k-points, spin-polarised): from 63 s (1 step) to 6.0 min (5 steps) on 16 vCPUs, summing to 29 min.", "r²SCAN+U single point with band energies, 3 runs (40 atoms, 84 k-points, bands at 58 k-points, spin-polarised): 90 s to 1.8 min each on 16 vCPUs (AMD EPYC), summing to 4.8 min.", "Together these used 9.1 vCPU-hours."]}}